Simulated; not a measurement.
{"formula": "Na2CuAs", "space_group": "Cmcm", "property": "surface energy and band edges", "of": {"face": "(1 0 0)", "termination": "Na, with CuAs at 1.53 Å beneath it as cut"}, "method": {"name": "r²SCAN on a slab, with HSE06 for the band edges that are marked so", "program": "dft", "known_error": "In our tests on ten faces, ionisation energies were on average 0.4 eV off in HSE06 and 0.8 in r²SCAN, and up to 1.1 and 1.7 too low (MgO), and seven faces' affinities 0.3 and 0.4 eV off on average, and up to 0.9 and 1.2; the surface energy is untested."}, "notes": ["The cut breaks 10.6 Na–As (3.00 Å) bonds per nm², for the two new faces together.", "The slab is bare and stoichiometric. A learned potential (PET-OMat) chose its cut and starting positions, from which r²SCAN relaxed it, with its middle held. A reconstruction may have been missed."], "values": {"surface_energy_J_per_m2": 0.42, "ionisation_energy_eV": 2.39, "electron_affinity_eV": 1.53, "ionisation_energy_hse06_eV": 2.66, "electron_affinity_hse06_eV": 1.37, "gap_at_face_eV": 0.86, "tensile_surface_stress_averaged_over_directions_N_per_m": 0.5, "outer_atoms_move_out_from_slab_middle_A": {"Na": -0.15}}, "structure": {"cell": {"a": 8.806, "b": 7.154, "c": 5.255}, "sites": [["Na", "8g", 0.1741, 0.3545, 0.25], ["Cu", "4a", 0, 0, 0], ["As", "4c", 0, 0.7324, 0.25]], "relaxed_in": "r²SCAN", "starting_structure": "a calculated one from the Materials Project", "slab": {"atoms": 40, "thickness_A": 22.0, "surface_cell": {"a": 5.26, "b": 7.15, "gamma": 90.0}}}, "ground_state": {"method": "r²SCAN", "program": "dft", "energy_above_hull_meV_per_atom": 0, "magnetic_order": "none"}, "notes_on_the_results": {"notes": ["The remaining notes are on the crystal's structure and ground state.", "At its size, the gap in r²SCAN is typically 20 to 40% too narrow, by our tests, and can be under half the real one."]}, "run_times": {"this_property": ["The learned potential PET-OMat, first guess at the structure, which DFT may not use (8 atoms): 11 s on 4 vCPUs (AMD EPYC).", "The learned potential PET-OMat, screening and relaxations of candidate slabs, 3 runs (at most 128 atoms): from 37 s (1 face) to 3.5 min (13 faces) on 16 vCPUs, summing to 5.3 min.", "r²SCAN relaxation in a fixed cell (24 atoms, 20 k-points, cell with vacuum, 4 steps): 48 s on 4 vCPUs (Intel Xeon 6975P-C).", "r²SCAN relaxation in a fixed cell, 5 runs (cell with vacuum): from 21 s (40 atoms, 20 k-points, 3 steps) to 47 s (48 atoms, 10 k-points, 4 steps) on 16 vCPUs (Intel Xeon), summing to 2.6 min.", "r²SCAN single point, 7 runs: from 8 s (8 atoms, 210 k-points) to 93 s (24 atoms, 24 k-points, cell with vacuum) on 4 vCPUs, summing to 4.6 min.", "r²SCAN single point, 5 runs (cell with vacuum): from 31 s (24 atoms, 30 k-points) to 73 s (32 atoms, 18 k-points) on 16 vCPUs (Intel Xeon), summing to 4.0 min.", "r²SCAN single point with band energies, 3 runs (cell with vacuum): from 68 s (40 atoms, 24 k-points, bands at 22 k-points) to 75 s (32 atoms, 30 k-points, bands at 28 k-points) on 16 vCPUs (Intel Xeon), summing to 3.6 min.", "r²SCAN single point with band energies, 2 runs (8 atoms, bands at 1 k-point): 5 s (105 k-points) and 12 s (128 k-points) on 4 vCPUs (Intel Xeon).", "HSE06 single point with band energies (8 atoms, 105 k-points, bands at 5 k-points): 15 s on 16 vCPUs (AMD EPYC).", "HSE06 single point, 3 runs (cell with vacuum): from 42 s (24 atoms, 12 k-points) to 3.0 min (32 atoms, 8 k-points) on 16 vCPUs (Intel Xeon), summing to 5.3 min.", "Together these used 6.0 vCPU-hours.", "These runs were for 3 cuts of its faces together."]}}